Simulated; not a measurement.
{"material": "amorphous As₆Se₉₄", "family": "selector and phase-change alloys", "design": {"base": "Se", "second": "As", "second_percent": 6, "third": null, "third_percent": 0, "fourth": null, "fourth_percent": 0}, "nominal_atomic_percent": {"As": 6.0, "Se": 94.0}, "method": "A learned potential (a NEP) cooled 6 melts of about 100 atoms (starting temperature 1200 K) at 0.7 K/ps, under 0.3 GPa, and another, PET-MAD, annealed them. r²SCAN+rVV10 then relaxed each glass's atoms and volume at 0 K. The melts were cooled under a load, which was chosen to bring six trial glasses near their measured densities. So fast a quench leaves more disorder than a real glass has, and the composition may really crystallise or unmix. VASP then calculated the cells in r²SCAN+rVV10 at one k-point, without spin. A cell counts as relaxed if no force is over 0.15 eV/Å. A learned potential proposes how the ions follow a strain or a field, and directions in which it slides are pinned. That can leave one cell's modulus a fifth too high. The moduli are Voigt's averages, an upper bound. Neighbours are counted within 0.4 Å of the sum of their covalent radii but not across four-membered rings, and their means are over the atoms. The mean bond length averages each kind of bond's median. The formation energy is from the elements' crystals and molecules, whose runs had their own cutoff and k-meshes, with no correction. The electrons' responses are plain r²SCAN's. The spectrum is of independent electrons on a finer mesh, with the empty bands raised by HSE06's shift. Tauc's line is fitted where α is 100,000 to 400,000 per cm. The index is at 1550 nm, from that spectrum alone. The index leaves out the defects' absorption, below the Tauc gap or under 0.25 eV in r²SCAN. A nearly gapless cell's index can be a fifth from the others'.", "check_against_measurements": {"summary": "Against measurements on chalcogenide films and glasses, this method's mean error, and its root-mean-square error in a change, were: density 3% low and 4% (32 cases, and 1 with no value); Young's modulus 14% low and 20% (32 cases); index 7% high and 11% (18 cases); dielectric constant κ 4% high and 24% (8 cases, and 2 with no value); Tauc gap 22% low and 29% (27 cases). Over amorphous materials of all sorts, they were 1% high and 2% for 50 bond lengths, and 1% high and 13% for 53 coordination numbers. Between like materials the Tauc gap did no better than predicting no change. There were too few cases to judge dielectric constant κ. No formation energy or thermal conductivity was compared.", "properties": {"density": {"bar": "met", "least_change_taken_as_resolved": "10%"}, "Young's modulus": {"bar": "missed, with an error in a change of 20%, against a bar of 13% and 44% for predicting no change", "least_change_taken_as_resolved": "22%"}, "refractive index": {"bar": "missed, with an error in a change of 11%, against a bar of 3.5% and 22% for predicting no change", "least_change_taken_as_resolved": "13%"}, "mean bond length": {"bar": "missed, with an error in a change of 2.7% among films, against a bar of 2% and 22% for predicting no change", "least_change_taken_as_resolved": "4%"}, "mean coordination number": {"bar": "missed, with an error in a change of 13% (15% among films), against a bar of 10% and 69% for predicting no change", "least_change_taken_as_resolved": "17%"}}, "failed": {"Tauc gap, between like materials": "an error in a change of 29%, against a bar of 9% and 24% for predicting no change"}}, "remarks": ["Tauc's line is fitted to the cells' mean r²SCAN spectrum of independent electrons, raised by that much, where α is 100,000 to 400,000 cm⁻¹."], "density_g_per_cm3": {"mean": 4.212, "standard_error": 0.023, "cells": 6}, "youngs_modulus_gpa": {"mean": 11.558, "standard_error": 0.553, "cells": 6}, "refractive_index": {"mean": 2.702, "standard_error": 0.011, "cells": 4}, "static_dielectric_constant": {"mean": 8.78, "standard_error": 0.192, "cells": 4}, "tauc_gap_ev": {"mean": 1.449, "standard_error": 0.012, "cells": 4}, "mean_coordination": {"mean": 2.063, "standard_error": 0.003, "cells": 6}, "mean_bond_length_angstrom": {"mean": 2.367, "standard_error": 0.001, "cells": 6}, "formation_energy_ev_per_atom": {"mean": 0.078, "standard_error": 0.002, "cells": 6}, "reuss_lower_bound_on_youngs_modulus_gpa": 9.526, "neighbours": {"As": {"Se": {"number": 3.0, "median_distance_angstrom": 2.426}}, "Se": {"As": {"number": 0.191, "median_distance_angstrom": 2.426}, "Se": {"number": 1.812, "median_distance_angstrom": 2.355}}}, "spectrum": {"note": "Near and below the gap it includes the defect states that so fast a quench leaves.", "photon_energy_ev": [0.4, 0.9, 1.4, 1.9, 2.4, 2.9, 3.4, 3.9, 4.4], "epsilon_2": [0.0, 0.043, 0.482, 1.183, 4.557, 6.921, 7.854, 8.251, 7.876]}, "notes_on_the_results": {"remarks": ["HSE06's highest filled and lowest empty levels at Γ, which may be a defect's, lie 0.76, 1.52, 1.48, 1.70 eV apart in the cells. It puts the six levels on each side of the gap 0.58 eV further apart, on average, than r²SCAN does.", "The cells' own indices are 2.686, 2.681, 2.715, 2.726, and those cells' mean density is 4.236 g/cm³."]}, "run_times": ["melt and quench on a learned NEP in LAMMPS, and an anneal on PET-MAD-S 1.6, 6 runs (100 atoms): 1,048 to 1,594 s each on 4 vCPUs (AMD EPYC).", "r²SCAN+rVV10 relaxation in VASP, 6 runs (100 atoms): 586 to 2,111 s each on 16 vCPUs (AMD EPYC, Intel Xeon).", "r²SCAN response to a field in VASP, 4 runs (100 atoms): 2,051 to 4,631 s each on 16 vCPUs (AMD EPYC).", "r²SCAN+rVV10 force constants in VASP, 4 runs (100 atoms): 501 to 1,090 s each on 16 vCPUs (AMD EPYC, Intel Xeon).", "r²SCAN+rVV10 elastic constants in VASP, 6 runs (100 atoms): 676 to 1,736 s each on 16 vCPUs (AMD EPYC, Intel Xeon).", "HSE06 levels in VASP, 4 runs (100 atoms): 223 to 815 s each on 16 vCPUs (AMD EPYC).", "r²SCAN optical spectrum in VASP, 4 runs (100 atoms): 659 to 745 s each on 16 vCPUs (AMD EPYC)."]}